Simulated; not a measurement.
{"formula": "Sr3MgIn2", "space_group": "Cmmm", "property": "Bader charges", "method": {"name": "r²SCAN, with Bader's analysis of the density", "program": "our DFT code", "known_error": "In our tests on over 100 crystals, our DFT code's and VASP's mean charges of an element differed by 0.01 e in the median, and by about 0.3 e at most, in perchlorates, where our DFT code's match a calculation with all the electrons."}, "notes": ["Sites are numbered by element in the order of the structure's list, and are given only where an element's atoms differ by 0.05 e or more.", "A Bader charge is not an oxidation state: in a salt it's usually smaller, and in an alloy it also counts how the atoms share the space.", "Our own script averages the atoms' charges, and gives any maximum of the density on a bond between two like atoms of a non-metal or metalloid to those atoms.", "Electrons between the atoms, as in an electride, count as an atom's unless the density has a maximum there."], "structure": {"cell": {"a": 5.802, "b": 17.459, "c": 4.066}, "sites": [["Sr", "2a", 0, 0, 0], ["Sr", "4i", 0, 0.3273, 0], ["Mg", "2c", 0.5, 0, 0.5], ["In", "4j", 0, 0.1594, 0.5]], "relaxed_in": "r²SCAN", "starting_structure": "a calculated one from the Alexandria database"}, "values": {"mean_charges_e": {"Sr": 1.24, "Mg": -0.67, "In": -1.52}, "charges_of_unlike_sites_e": {"Sr1": 1.2, "Sr2": 1.26}, "mean_basin_volumes_Å3": {"Sr": 23.0, "Mg": 39.1, "In": 49.0}}, "ground_state": {"method": "r²SCAN", "program": "our DFT code", "energy_above_hull_meV_per_atom": 40, "magnetic_order": "none"}, "run_times": {"this_property": ["Our DFT code, r²SCAN single point with Bader charges (6 atoms, 432 k-points): 19 s on 4 vCPUs (Intel Xeon)."]}}